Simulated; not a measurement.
{"formula": "IrAu8", "space_group": "I4/mmm", "property": "optical response and colour of a metal", "method": {"name": "r²SCAN", "program": "dft", "known_error": "In our tests on 21 metals, its reflectance near 633 nm missed the measured one by 4 percentage points in the median, but by 19 to 28 in copper, TiN and AuAl₂, and in an earlier test by 38 in VN."}, "notes": ["The spectrum is that of independent particles, without local fields or spin–orbit coupling. The free electrons' damping isn't calculated, but taken as 0.1 eV. The transitions between bands are smeared by 0.1 eV, and their lifetimes, which would smooth peaks and dips, are left out.", "A reflectance is a flat surface's at normal incidence, and the colour is that of its mirror reflection in daylight. They and ε are means over polarisations. The film is free-standing and has that mean ε, and the sunlight is AM1.5G. The sphere is far smaller than the wavelength, and a value for a range is a mean over photon energy.", "r²SCAN puts the filled d bands of Au too high, so any transitions from them begin too low, in a true metal by some tenths of an eV.", "The lowest plasmon is taken as the first energy at which ε₁ rises through zero with an ε₂ under 2, or under 5 if that zero is sharp. The strongest peak of energy loss can lie far higher. Over 8 eV ε₁ often grazes zero, so the plasmon can be many eV wide, and another zero could have counted. Its energy hasn't been tested against measurement."], "values": {"unscreened_plasma_energy_of_free_electrons_eV": 5.71, "polarisation_of_plasmon_and_onset": "none, as they are those of the mean ε", "lowest_plasmon_eV": 23.66, "interband_onset_eV": null, "reflectance_percent": {"450 nm": 57, "550 nm": 62, "633 nm": 69, "650 nm": 71}, "permittivity_at_633_nm": {"ε1": -13, "ε2": 16}, "interband_ε2": {"0.5 eV": 38, "0.75 eV": 30, "1 eV": 44, "1.25 eV": 37, "1.5 eV": 38, "2 eV": 15, "3 eV": 9.7, "5 eV": 5.2}, "plasmonic_quality_−ε1/ε2_at_633_nm": 0.79, "colour_CIELAB": {"L*": 83, "a*": 2, "b*": 6, "C*": 6}, "sunlight_absorbed_by_an_opaque_piece_percent": 32, "daylight_through_a_10_nm_film_percent": 27, "width_of_hyperbolic_range_eV": 0.0, "absorption_of_a_small_sphere_in_water_um2_per_um3": {"400 to 700 nm": 19, "700 to 1350 nm": 3.5}, "mean_interband_ε2_from_800_to_2500_nm": 37}, "structure": {"cell": {"a": 8.685, "c": 4.083}, "sites": [["Ir", "2a", 0, 0, 0], ["Au", "8h", 0.336, 0.336, 0], ["Au", "8i", 0.3306, 0, 0]], "relaxed_in": "r²SCAN", "starting_structure": "a guess, made by putting other elements into a known structure and scaling its cell"}, "ground_state": {"method": "r²SCAN", "program": "dft", "energy_above_hull_meV_per_atom": 162, "magnetic_order": "none"}, "notes_on_the_results": {"notes": ["The mean ε₁ first rises through zero at 5.45 eV, but with an ε₂ of 4.3 that is too damped to count as a plasmon. With such a loss a zero counts only if its width is under a fifth of its energy, and this one's width is 2.66 eV. The lowest zero that is sharp, or has little loss, is the plasmon at 23.66 eV.", "Up to 8 eV, the mean ε₂ of the transitions between bands has a local peak of 44 at 1.0 eV. It is already over 1 at 0.3 eV, the lowest energy that is looked at, so no onset is given. A clear window, in which it stays under 1 just above the plasmon, is looked for only where the plasmon lies under 5 eV.", "The absorption of a small sphere of it in water has no strong, clear peak between 0.5 and 5 eV, but rises to 85 μm² per μm³ by 5 eV. The sphere's plasmon needs ε₁ near −3.5 and a small ε₂."]}, "run_times": {"this_property": ["r²SCAN single point with independent-particle optics (9 atoms, 375 k-points, 137 bands, k·p interpolation between the k-points): 92 s on 4 vCPUs (Intel Xeon)."]}}